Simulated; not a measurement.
{"formula": "YIrSi", "space_group": "Pnma", "property": "plasma frequency and Fermi velocity", "method": {"name": "r²SCAN", "program": "Our DFT code and BoltzTraP2 26.3.1", "known_error": "In our tests on 28 metals, its plasma frequencies missed the measured ones by 13% in the median and were mostly too high, most of all in the magnets Fe and FeSn, at 1.7 and 2.6 times the measured."}, "notes": ["BoltzTraP2 interpolated the bands from 168 irreducible k-points. The sums over the Fermi surface are at 300 K, without spin–orbit coupling. The plasma frequency is Drude's, unscreened. All electrons are taken to have one mean free path λ, which isn't calculated. Correlations that make electrons heavier are left out."], "structure": {"cell": {"a": 6.855, "b": 4.223, "c": 7.424}, "sites": [["Y", "4c", 0.0012, 0.25, 0.1876], ["Ir", "4c", 0.1558, 0.25, 0.5665], ["Si", "4c", 0.3001, 0.25, 0.8913]], "relaxed_in": "r²SCAN", "starting_structure": "a calculated one from the Materials Project"}, "values": {"plasma_frequency_eV": 2.66, "rms_fermi_velocity_1e5_m_per_s": 3.85, "resistivity_times_mean_free_path_1e-16_ohm_m2": 28.2, "lowest_plasma_frequency_eV": 2.13, "highest_plasma_frequency_eV": 3.05, "resistivity_times_mean_free_path_along_best_axis_1e-16_ohm_m2": 21.1, "resistivity_times_mean_free_path_along_worst_axis_1e-16_ohm_m2": 38.4}, "ground_state": {"method": "r²SCAN", "program": "our DFT code", "energy_above_hull_meV_per_atom": 0, "magnetic_order": "none"}, "notes_on_the_results": {"notes": ["The plasma frequency is 3.05 eV along b, 2.70 along c and 2.13 along a, with a root mean square of 2.66.", "The resistivity times λ is 21.1 × 10⁻¹⁶ Ω m² along b, 30.4 along c and 38.4 along a, with a harmonic mean of 28.2.", "The remaining notes are on the crystal's structure and ground state.", "An estimate puts this formula's other structure higher. It rests on a stored DFT result in ABINIT's r²SCAN, shifted by a fit to the scale of our DFT code's r²SCAN. Only the shift depends on a structure that a learned potential relaxed."]}, "run_times": {"this_property": ["Our DFT code, r²SCAN single point with band energies, 3 runs (12 atoms, 224 k-points): from 9 s (bands at 168 k-points) to 15 s (bands at 320 k-points) on 16 vCPUs, summing to 35 s.", "BoltzTraP2, band interpolation and Boltzmann transport, 2 runs (12 atoms): 2 s (7 bands, 72 irreducible k-points) and 2 s (8 bands, 168 irreducible k-points) on 4 vCPUs (AMD EPYC).", "Together these used 9.6 vCPU-minutes."]}}